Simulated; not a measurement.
{"formula": "AgBi", "space_group": "P2_1/m", "property": "electric field gradients and quadrupole couplings", "method": {"name": "r²SCAN+rVV10", "program": "dft", "known_error": "In our tests on 74 crystals, 83 quadrupole couplings of various elements lay typically 10% from the measured ones, and within 25% four times in five, though small ones can be far off."}, "notes": ["The gradients are for atoms at rest. Vzz is the tensor's principal value of largest size. A coupling is the size of eQVzz/h, for the isotope's tabulated quadrupole moment Q (Stone, IAEA, INDC(NDS)-0833, 2021, and for Bi arXiv:2503.19488). The gradients are calculated with harder PAW data than usual, which can change the gradients at elements other than Bi by about a tenth.", "Spin–orbit coupling is left out, which can move the gradients at and beside Bi. In our tests it moved some heavy elements' by next to nothing, and Bi's in Bi₂Se₃ by over half."], "caution": "Some of these results are doubtful; see the notes after them.", "structure": {"cell": {"a": 4.09, "b": 4.357, "c": 5.752, "beta": 110.48}, "sites": [["Ag", "2e", 0.0834, 0.25, 0.1683], ["Bi", "2e", 0.3605, 0.25, 0.7163]], "relaxed_in": "r²SCAN+rVV10", "starting_structure": "a calculated one from the Alexandria database"}, "values": {"sites": {"Ag": {"Vzz_1e21_V_per_m2": 2.14, "asymmetry": 0.73}, "Bi": {"Vzz_1e21_V_per_m2": -5.78, "asymmetry": 0.73, "Vzz_axis": "along b", "isotope": "209Bi", "quadrupole_coupling_size_MHz": 59.0, "highest_NQR_line_MHz": 9.39}}}, "ground_state": {"method": "r²SCAN+rVV10", "program": "dft", "energy_above_hull_meV_per_atom": 125, "magnetic_order": "none"}, "notes_on_the_results": {"notes": ["By Löwdin's projections, Bi's p orbital along the axis of Vzz holds 1.15 electrons, and the two across it 1.13 each on average. These counts move charge from anions to cations, so they compare only between sites with like neighbours, and to about 0.03 electron. In our tests an imbalance of under 0.2 electron followed the gradient poorly.", "At Ag, a coarser mesh of k-points may change the gradient by up to a quarter, or by 0.04 × 10²¹ V/m² where it is small.", "The remaining notes are on the crystal's structure and ground state.", "The crystal's structure is within 0.1 Å of space group Cmcm."]}, "run_times": {"this_property": ["r²SCAN+rVV10 single point with electric field gradients, 2 runs (4 atoms, 800 eV cutoff): 33 s (4,200 k-points) and 2.4 min (10,752 k-points) on 16 vCPUs.", "r²SCAN+rVV10 single point (4 atoms, 2,160 k-points): 15 s on 16 vCPUs (Intel Xeon).", "Together these used 51 vCPU-minutes."]}}